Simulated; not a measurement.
{"formula": "InAlSe2", "space_group": "C2/m", "property": "relaxed structure and formation energy", "method": {"name": "r²SCAN+rVV10", "program": "dft"}, "notes": ["DFT took every step of the relaxation. No distortion of lower symmetry was looked for, except any that an order of spins or orbitals brings, so the crystal may be unstable against one.", "The hull is built from a list of measured and predicted phases of these elements, in the same method. Most of those were relaxed by a learned potential and then loosely by DFT, which in a few left the potential's cell as it was.", "The states at the Fermi level are averaged over about 0.1 eV.", "A label such as Se1 counts that element's sites, in the structure's order.", "The formation energy is relative to fcc In, fcc Al and trigonal Se."], "values": {"formation_energy_eV_per_atom": -0.752, "energy_above_hull_meV_per_atom": 82, "cohesive_energy_eV_per_atom": 3.7, "band_gap_eV": 0.0, "states_at_fermi_level_per_eV_per_atom": 0.06, "unenhanced_sommerfeld_coefficient_mJ_per_K2_per_mol_of_atoms": 0.14, "density_g_per_cm3": 4.38, "volume_Å3_per_atom": 28.4, "magnetic_order": "none", "dimensions_of_bonding": 3, "is_polar": false, "nearest_neighbours_Å": {"Al–Se": 2.37, "In–Se": 2.84}, "neighbours": {"In": "3 Se (1 at 2.84, 1 at 2.98 and 1 at 3.24 Å) and 2 In at 3.10 Å [InSe₃, flat, with angles of 65, 82 and 146°]", "Al": "4 Se (2 at 2.37 and 2 at 2.39 Å) and 2 Al at 2.95 and 3.02 Å [AlSe₄ tetrahedron, angles 102 to 115°]", "Se1": "2 Al at 2.39 Å (78° apart) and 2 In at 2.84 and 3.24 Å", "Se2": "2 Al at 2.37 Å (77° apart) and 1 In at 2.98 Å"}, "lowest_mixture_of_other_formulas": [{"formula": "Al2Se3", "space_group": "Pnma", "share_of_atoms": 0.625, "formation_energy_eV_per_atom": -0.996, "structure_is_by_analogy": true}, {"formula": "InSe", "space_group": "R3m", "share_of_atoms": 0.25, "formation_energy_eV_per_atom": -0.654, "structure_is_from": "the Materials Project"}, {"formula": "In", "share_of_atoms": 0.125}], "energy_above_that_mixture_meV_per_atom": 34, "lower_form_from_a_second_start": {"space_group": "I4/mcm", "cell": {"a": 8.179, "c": 6.004}, "sites": [["In", "4c", 0, 0, 0], ["Al", "4b", 0, 0.5, 0.25], ["Se", "8h", 0.1607, 0.6607, 0]]}}, "structure": {"cell": {"a": 10.941, "b": 5.969, "c": 6.966, "beta": 92.91}, "sites": [["In", "4i", 0.2342, 0, 0.5545], ["Al", "4g", 0, 0.2533, 0], ["Se", "4i", 0.0067, 0, 0.7349], ["Se", "4i", 0.3306, 0, 0.9631]], "relaxed_in": "r²SCAN+rVV10", "before_relaxation": {"source": "a calculated one from the Alexandria database", "space_group": "P1", "cell": {"a": 6.14, "b": 6.538, "c": 7.404, "alpha": 84.14, "beta": 85.47, "gamma": 62.26}, "sites": [["In", "1a", 0, 0, 0], ["In", "1a", 0.4964, 0.8924, 0.6833], ["Al", "1a", 0.1722, 0.4479, 0.3466], ["Al", "1a", 0.679, 0.4471, 0.3447], ["Se", "1a", 0.2669, 0.7676, 0.3599], ["Se", "1a", 0.5857, 0.1272, 0.3319], ["Se", "1a", 0.9141, 0.417, 0.601], ["Se", "1a", 0.936, 0.4772, 0.0909]]}}, "notes_on_the_results": {"notes": ["The crystal's relaxation began in space group P1 with 8 atoms in the primitive cell, and ended within 0.03 Å of the higher symmetry of space group C2/m.", "Through its 3 Se, In shares an edge with 1 In, and corners with 6 Al. Through its 4 Se, Al shares edges with 2 Al, and corners with 6 In.", "Started from a learned potential's guess instead, DFT relaxes the crystal into another form, with space group I4/mcm and 25.10 Å³ per atom, which is 82 meV per atom lower.", "Neighbours in that form: In has 2 In at 3.00 Å and 4 Se at 3.07 Å. Al has 4 Se at 2.39 Å [AlSe₄ tetrahedron, angles 102 to 113°]. Se has 2 Al at 2.39 Å (78° apart) and 2 In at 3.07 Å. The shortest Al–Al distance is 3.00 Å.", "The other values and the later notes are of the crystal, and not of that form.", "The crystal lies 82 meV per atom above another structure of this formula, one from OQMD in space group I4/mcm. That structure has a formation energy of −0.835 eV per atom and 25.1 Å³ per atom, and is listed with 8 atoms in its primitive cell. On its own mesh of k-points, that structure's gap is zero in r²SCAN+rVV10.", "The Al₂Se₃ in the mixture lies 5 meV per atom below a measured form, which is in space group Cc (COD 2310488).", "No moments survive from a start with parallel spins.", "It has no gap, as the valence and conduction bands overlap, by at least 0.34 eV."], "on_the_method": {"known_error": "On compounds with a large volume per atom in our tests, it missed measured formation enthalpies by 0.06 eV per atom and volumes by 1.7% on average. Its competing phases and elements may have used any of our builds. Put on one zero, their energies agreed within 0.13 meV per atom in nine of ten, but about one magnetic run in fifty ended in another state."}}, "run_times": {"relaxation_and_ground_state": ["The learned potential PET-MAD, first guess at the structure, which DFT may not use (8 atoms): 15 s on 4 vCPUs (AMD EPYC).", "r²SCAN+rVV10 single point, 5 runs (8 atoms): from 9 s (180 k-points, light settings) to 21 s (168 k-points, spin-polarised, light settings) on 16 vCPUs (Intel Xeon), summing to 74 s.", "r²SCAN+rVV10 single point (8 atoms, 48 k-points, spin-polarised): 28 s on 4 vCPUs (Intel Xeon).", "r²SCAN+rVV10 relaxation, 8 runs (8 atoms): from 8 s (48 k-points, 4 steps) to 97 s (448 k-points, 8 steps) on 16 vCPUs (Intel Xeon), summing to 4.7 min.", "r²SCAN+rVV10 single point with band energies, 3 runs (8 atoms, 252 k-points): from 12 s (bands at 15 k-points) to 31 s (bands at 544 k-points) on 16 vCPUs (Intel Xeon), summing to 57 s.", "Together these used 1.9 vCPU-hours."]}}